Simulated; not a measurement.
{"formula": "CrBrCl2", "space_group": "C2/m", "property": "band gap", "method": {"name": "HSE06, without phonons or spin–orbit coupling", "program": "dft", "known_error": "In our tests on 44 magnetic insulators of 3d metals, HSE06 missed the measured gap, mostly an edge of absorption, by 0.7 eV on average, and was usually too wide."}, "notes": ["The least direct gap is taken within one spin.", "HSE06's band edges were sought on its k-mesh, at points where the ground state's bands lie at or near their edges, and where its own levels pointed to a narrower gap. So a place that symmetry doesn't fix is usually taken from those bands, and is only rough.", "Excitations within a partly filled d shell can absorb light far below this gap.", "Coordinates of k are in the reciprocal axes of the conventional cell.", "The remaining notes are on the crystal's structure and ground state.", "r²SCAN+U+rVV10 can choose the wrong magnetic order, or give one to a crystal that really has none."], "caution": "The crystal's structure or ground state is in some doubt; see the notes after the results.", "values": {"band_gap_eV": 3.31, "gap_type": "indirect", "valence_top_at": "zone-boundary point k = (0, 1, 0)", "conduction_bottom_at": "near k = (0.19, 1, 0.34)", "least_direct_gap_eV": 3.47, "least_direct_gap_at": "zone-boundary point k = (0, 1, 0)", "sizes_of_the_largest_moments_within_atomic_spheres_μB": {"Cr": 2.79}}, "structure": {"cell": {"a": 6.014, "b": 10.738, "c": 6.15, "beta": 107.13}, "sites": [["Cr", "4g", 0, 0.1697, 0], ["Br", "4i", 0.227, 0, 0.2457], ["Cl", "8j", 0.2467, 0.3209, 0.227]], "relaxed_in": "r²SCAN+U+rVV10 (U = 1 eV on Cr)", "starting_structure": "a calculated one, made by putting other elements into a structure from the Materials Project or the Crystallography Open Database and relaxing it with the learned potential PET-OMat"}, "ground_state": {"method": "r²SCAN+U+rVV10", "program": "dft", "energy_above_hull_meV_per_atom": 1, "band_gap_eV": 2.19, "magnetic_order": "ferromagnetic", "kind_of_order_is_decided_in_this_method": false}, "notes_on_the_results": {"notes": ["Both edges belong to the majority spin.", "The remaining notes are on the crystal's structure and ground state.", "The magnetic order is undecided, since the lowest states are too close to rank with confidence.", "The gap depends on the order: in r²SCAN+U+rVV10 and on the same k-points, another state, with opposed spins and no net moment, has a gap that is 0.29 eV wider."]}, "run_times": {"this_property": ["HSE06 single point with band energies (8 atoms, 36 k-points, bands at 5 k-points, spin-polarised): 19 s on 16 vCPUs (AMD EPYC)."]}}